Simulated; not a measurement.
{"formula": "C9H10N4O3", "space_group": "P-1", "property": "refractive index and optical absorption", "method": {"name": "r²SCAN+rVV10 by independent particles, moved to HSE06's gap, without excitons, local fields, phonons or spin–orbit coupling", "program": "dft", "known_error": "In our tests on three crystals of molecules or rare-gas atoms the refractive index was 6 to 9% too high, partly because their relaxed cells are denser than the measured ones."}, "notes": ["Local fields, which are strong in a molecule or a molecular ion, would lower the index most along its bonds, and can halve the birefringence, though they hardly changed a carbonate's.", "The onsets rest on HSE06's gap, which is too narrow in such crystals, and leave out excitons, which lower a real edge and so take back much of that error, or reverse it. In our two tests, that gap lay 0.3 and 0.4 eV above the measured edge of absorption.", "Coordinates of k are in the reciprocal axes of the conventional cell.", "The remaining notes are on the crystal's structure and ground state.", "In a crystal of molecules, the gap in r²SCAN+rVV10 was typically 35 to 45% narrower than by G₀W₀ in our tests."], "structure": {"cell": {"a": 6.541, "b": 7.155, "c": 11.135, "alpha": 89.52, "beta": 74.79, "gamma": 69.53}, "sites": [["C", "2i", 0.0571, 0.2646, 0.0459], ["C", "2i", 0.09, 0.1962, 0.828], ["C", "2i", 0.1425, 0.7636, 0.1424], ["C", "2i", 0.1765, 0.6947, 0.9257], ["C", "2i", 0.1886, 0.2094, 0.923], ["C", "2i", 0.229, 0.1363, 0.6945], ["C", "2i", 0.2749, 0.712, 0.0198], ["C", "2i", 0.3795, 0.0277, 0.3726], ["C", "2i", 0.429, 0.8182, 0.3959], ["H", "2i", 0.0302, 0.4302, 0.368], ["H", "2i", 0.1328, 0.2776, 0.1199], ["H", "2i", 0.1163, 0.1387, 0.6364], ["H", "2i", 0.1209, 0.8099, 0.4947], ["H", "2i", 0.2198, 0.772, 0.2162], ["H", "2i", 0.2554, 0.5839, 0.7492], ["H", "2i", 0.3414, 0.5841, 0.4612], ["H", "2i", 0.3705, 0.1757, 0.9006], ["H", "2i", 0.4053, 0.8287, 0.7224], ["H", "2i", 0.4561, 0.6796, 0.9948], ["O", "2i", 0.189, 0.3441, 0.3623], ["O", "2i", 0.2411, 0.4642, 0.6347], ["O", "2i", 0.317, 0.6393, 0.8085], ["N", "2i", 0.1763, 0.1579, 0.3939], ["N", "2i", 0.2828, 0.7292, 0.4426], ["N", "2i", 0.3492, 0.2722, 0.6429], ["N", "2i", 0.4186, 0.9467, 0.6725]], "relaxed_in": "r²SCAN+rVV10", "starting_structure": "a measured one from the Crystallography Open Database"}, "values": {"refractive_index_at_long_wavelengths": 1.8, "electronic_permittivity": 3.24, "refractive_index_at_589_nm": 1.86, "refractive_index_at_589_nm_by_polarisation": {"at 12° from b": 1.69, "at 8° from c": 1.76, "at 37° from a": 2.1}, "birefringence_at_long_wavelengths": 0.332, "birefringence_at_589_nm": 0.404, "abbe_number": 17, "onset_of_direct_absorption_at_1_per_μm_eV": 3.98, "onset_above_band_gap_eV": 0.08, "onset_of_direct_absorption_at_10_per_μm_eV": 4.03, "direct_absorption_at_589_nm_per_μm": 0, "efficiency_of_an_ideal_solar_cell_0.5_μm_thick_by_direct_absorption_percent": 0.0}, "ground_state": {"method": "r²SCAN+rVV10", "program": "dft", "energy_above_hull_meV_per_atom": 316, "magnetic_order": "none"}, "notes_on_the_results": {"notes": ["Every transition is moved up by 0.92 eV, which makes the least direct gap 3.98 eV, as in HSE06. The band gap in HSE06 is 3.90 eV, and without phonons nothing is absorbed between the two.", "The transition across r²SCAN+rVV10's least direct gap, at the zone-boundary point k = (0, 0, 0.5), is forbidden or nearly so: its Kane energy 2|p|²/m is under 0.01 eV. The first transition at that point whose mean Kane energy is 1 eV or more lies 0.06 eV higher. But absorption is strong just above that gap, so the transition across the least direct gap doesn't describe the edge.", "Some polarisation reaches 1 per μm at 3.98 eV, and at 4.27 eV all of them do, a spread of 0.29 eV. The first polarisation lies at 42° from a and the last at 37° from c, 85° apart.", "Up to 11 eV, the mean ε₂, smoothed by 0.1 eV, has peaks of 4.5 at 4.3 eV, 3.3 at 5.7 eV, 3.3 at 6.5 eV and 1.2 at 8.0 eV."]}, "run_times": {"this_property": ["HSE06 single point with band energies (52 atoms, 12 k-points, bands at 7 k-points): 27 s on 16 vCPUs (Intel Xeon).", "r²SCAN+rVV10 single point with independent-particle optics (52 atoms, 48 k-points, 24-point k-mesh for the optics, 203 bands, k·p interpolation between the k-points): 51 s on 16 vCPUs (Intel Xeon).", "r²SCAN+rVV10 single point with independent-particle optics (52 atoms, 48 k-points, 1 k-point for the optics, 71 empty bands): 49 s on 16 vCPUs (Intel Xeon).", "Together these used 34 vCPU-minutes."]}}